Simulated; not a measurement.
{"formula": "PbMgF6", "space_group": "R-3", "property": "Seebeck coefficient against doping and temperature", "of": {"carriers": "holes"}, "method": {"name": "Boltzmann equation at a constant relaxation time, on HSE06's bands with spin–orbit coupling", "program": "The DFT code and BoltzTraP2 26.3.1", "known_error": "In our only tests with gaps over 1 eV in r²SCAN, on three oxides and TiCoSb, whose gaps reach 2.2 eV, it fell short of all 14 measured coefficients, typically by a third. Our tests had bands that were fitted to HSE06's levels at fewer k-points."}, "notes": ["Each mass is that of one parabolic band with as many holes and the same conductivity or Seebeck coefficient.", "The values without an axis are for grains of all orientations side by side.", "While one sign of carrier conducts, the coefficient depends on how the relaxation time changes with energy, and not on its length. The second set of values has scattering in proportion to the density of states, which in doped crystals missed measurements by more, nearly always falling short, and sometimes had the wrong sign.", "Doping only moves the Fermi level in the static crystal's bands, which is crude at 10²¹ per cm³. Phonon drag and polarons are left out, and whether the crystal can be so doped or so heated isn't calculated.", "The remaining notes are on the crystal's structure and ground state.", "The gap of a halide in r²SCAN is typically 25 to 35% too narrow, by our tests."], "caution": "Some of these results are doubtful; see the notes after them.", "structure": {"cell": {"a": 5.185, "c": 14.162}, "sites": [["Pb", "3a", 0, 0, 0], ["Mg", "3b", 0, 0, 0.5], ["F", "18f", 0.0093, 0.3714, 0.2482]], "relaxed_in": "r²SCAN", "starting_structure": "a measured one from the Crystallography Open Database"}, "values": {"net_doping_per_cm3": [1e+18, 1e+19, 1e+20, 1e+21], "seebeck_coefficient_microvolt_per_K": {"300 K": [843, 644, 446, 248], "600 K": [894, 696, 497, 298], "900 K": [932, 733, 535, 337]}, "seebeck_coefficient_with_scattering_by_density_of_states_microvolt_per_K": {"300 K": [794, 596, 398, 206], "600 K": [878, 679, 481, 284], "900 K": [923, 724, 526, 328]}, "seebeck_coefficient_by_axis_microvolt_per_K": {"a": {"300 K": [844, 646, 448, 250], "600 K": [896, 698, 499, 301], "900 K": [931, 733, 534, 336]}, "c": {"300 K": [840, 641, 443, 244], "600 K": [889, 691, 492, 294], "900 K": [933, 735, 536, 338]}}, "conductivity_over_relaxation_time_1e18_per_ohm_m_s": {"300 K": [0.0029, 0.029, 0.29, 2.7], "600 K": [0.0016, 0.016, 0.16, 1.6], "900 K": [0.0011, 0.011, 0.11, 1.1]}, "conductivity_over_relaxation_time_by_axis_1e18_per_ohm_m_s": {"a": {"300 K": [0.0029, 0.029, 0.29, 2.7], "600 K": [0.0016, 0.016, 0.16, 1.6], "900 K": [0.0012, 0.012, 0.12, 1.1]}, "c": {"300 K": [0.0029, 0.029, 0.29, 2.8], "600 K": [0.0016, 0.016, 0.16, 1.5], "900 K": [0.0011, 0.011, 0.11, 1.1]}}, "fermi_level_below_the_valence_band_top_eV": {"300 K": [-0.2, -0.14, -0.08, -0.02], "600 K": [-0.46, -0.34, -0.22, -0.1], "900 K": [-0.73, -0.55, -0.37, -0.19]}, "conductivity_mass_in_electron_masses": {"300 K": [9.7, 9.7, 9.8, 10], "600 K": [17, 17, 17, 18], "900 K": [25, 25, 25, 25]}, "seebeck_mass_in_electron_masses": {"300 K": [15, 15, 15, 14], "600 K": [11, 11, 11, 11], "900 K": [9.9, 9.9, 9.9, 9.8]}, "highest_power_factor_over_relaxation_time_1e10_W_per_m_K2_s": {"300 K": 17, "600 K": 14, "900 K": 13}, "doping_at_that_power_factor_per_cm3": {"300 K": 1e+21, "600 K": 1e+21, "900 K": 1e+21}, "seebeck_coefficient_at_that_power_factor_microvolt_per_K": {"300 K": 248, "600 K": 298, "900 K": 337}, "gap_of_these_bands_eV": 5.46}, "ground_state": {"method": "r²SCAN", "program": "dft", "energy_above_hull_meV_per_atom": 0, "magnetic_order": "none"}, "notes_on_the_results": {"notes": ["The holes are so heavy that they may hop rather than move in bands, which the calculation assumes.", "HSE06's levels were calculated at every k-point. A rough fit to them, from r²SCAN's bands, served only to choose the first of those k-points.", "The bands have a gap of 5.46 eV, against a gap of 4.08 eV in r²SCAN with spin–orbit coupling.", "Within 0.3 eV of their top, the valence bands have maxima at the zone-boundary point k = (0, 0.5, 1) (3 valleys), at a point near k = (0.33, −0.13, 0.25) (6 valleys, 0.01 eV lower), at Γ (one valley, 0.06 eV lower), at a point near k = (0, 0, 0.68) (2 valleys, 0.20 eV lower) and further off at other points. Here k is in the reciprocal axes of the conventional cell. Valleys with a barrier of under 15 meV between them count as one. Where two bands cross, the interpolation can make the crossing look like a valley.", "The sums count the calculated bands' states within 1.2 eV of the band edges, with BoltzTraP2's limit on the Fermi function's argument (fd._FD_XMAX) set to 60. For the second set, our script finds the mean squared velocity at each energy in bins of 0.005 meV, on up to eight randomly shifted k-meshes.", "BoltzTraP2 interpolated the bands from 88 k-points that symmetry leaves distinct, and misses further points near the edges by about 2 meV. As a check, the sums were repeated with those further points in the interpolation, with other random shifts. That changes the given tables of Seebeck coefficients and conductivities by 4% or less, with a coefficient's size taken as at least 86 μV/K and at most 500.", "The highest power factor is sought among the dopings of 10¹⁷ to 10²¹ per cm³ that give the coefficient the carriers' own sign, and leave the Fermi level within 0.5 eV of the gap. At 300, 600 and 900 K it is still rising at one of those limits.", "The remaining notes are on the crystal's structure and ground state.", "Learned potentials relaxed some other structures of this formula and put them higher, and DFT didn't calculate them, so one may still be lower."]}, "run_times": {"this_property": ["r²SCAN+SOC single point with band energies, 2 runs (8 atoms, 98 k-points): 12 s (bands at 60 k-points) and 19 s (bands at 66 k-points) on 16 vCPUs (Intel Xeon).", "r²SCAN+SOC single point with band energies, 2 runs (8 atoms, 98 k-points): 16 s (bands at 14 k-points) and 16 s (bands at 12 k-points) on 4 vCPUs (Intel Xeon).", "Gaussian-process model of a hybrid's correction to the bands, 4 runs: 1 to 2 s each on 4 vCPUs (AMD EPYC), summing to 5 s.", "HSE06+SOC single point with band energies, 3 runs (8 atoms, 4×4×4 k-mesh, light settings): from 37 s (bands at 21 k-points) to 2.7 min (bands at 17 k-points) on 16 vCPUs, summing to 4.2 min.", "HSE06+SOC single point with band energies (8 atoms, 4×4×4 k-mesh, bands at 134 k-points, light settings): 6.0 min on 16 vCPUs (Intel Xeon).", "BoltzTraP2, band interpolation and Boltzmann transport, 2 runs (8 atoms, 12 bands): 44 s (128 irreducible k-points) and 45 s (88 irreducible k-points) on 4 vCPUs (AMD EPYC).", "BoltzTraP2, band interpolation and search for valleys (8 atoms, 12 bands, 88 irreducible k-points): 2 s on 4 vCPUs (AMD EPYC).", "Together these used 3.0 vCPU-hours."]}}